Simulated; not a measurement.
{"formula": "NaZn(SO4)F", "space_group": "C2/c", "property": "lattice thermal conductivity", "of": {"temperature_K": 600}, "method": {"name": "the phonons' Boltzmann equation with three-phonon, four-phonon and isotope scattering, and wave-like tunnelling between branches, on forces from r²SCAN", "program": "The DFT code, phono3py 4.13 and FourPhonon 1.3, with our own scripts for the force constants", "known_error": "In our tests near 300 K, some in PBEsol, crystals that were too anharmonic for this method or had imaginary modes came out at 0.3 to 4 times the measured value."}, "notes": ["The crystal is taken as perfectly ordered, and any mixing of its elements on one kind of site, as in a solid solution, would usually lower the conductivity, and greatly if their masses differ widely.", "Wavevectors q are in the reciprocal axes of the conventional cell. After ≡ comes the shortest equivalent one.", "The remaining notes are on the crystal's structure and ground state.", "The gap in r²SCAN is typically 20 to 30% too narrow, by our tests."], "caution": "Some of these results are doubtful; see the notes after them.", "values": {"conductivity_W_per_m_K": null}, "structure": {"cell": {"a": 6.638, "b": 8.617, "c": 7.083, "beta": 114.08}, "sites": [["Na", "4e", 0, 0.3356, 0.25], ["Zn", "4a", 0, 0, 0], ["S", "4e", 0, 0.6799, 0.25], ["O", "8f", 0.1067, 0.2216, 0.6446], ["O", "8f", 0.1654, 0.4218, 0.9054], ["F", "4e", 0, 0.0852, 0.25]], "relaxed_in": "r²SCAN", "starting_structure": "a calculated one from the Materials Project"}, "ground_state": {"method": "r²SCAN", "program": "dft", "energy_above_hull_meV_per_atom": 0, "magnetic_order": "none"}, "notes_on_the_results": {"notes": ["The conductivity isn't settled, since at 600 K the calculated widths of its phonons are on average 35.8% of their frequencies, counting none as over 100%, and we trust this perturbation theory only up to 8%. Without four-phonon scattering, whose calculated rates are unsure once they are so high, the mean width would be 17.5%. The fitted force constants give no imaginary phonon.", "The solution itself came to 0.83 W/(m K), as a mean over directions. That and the figures below may be far off, and count as no values. In our tests, crystals that were too anharmonic mostly came out at 0.4 to 0.9 times their measured conductivities, but CuI at 4 times. The force constants were fitted to the forces in 86 randomly displaced supercells, with Born charges found by perturbation theory with r²SCAN.", "By direction, the solution came to 0.77 W/(m K) along a, 0.89 along b and 0.85 along c.", "The heat capacity is 3.18 MJ/(m³ K). In displacements as large as classical thermal motion's, the cubic forces are 20% of the harmonic ones. The strongest bonds set that figure, which says little of a loosely held atom. Over all the modes, most of which carry little heat, the phonons' widths are on average 35.8% of their frequencies, and would be 17.5% without four-phonon scattering. Four-phonon collisions make 45% of the scattering of those that carry the heat.", "Half of the heat is carried by phonons below 174 cm⁻¹, and nine tenths below 619, in a spectrum that reaches 1191 and whose widest gap runs from 625 to 978. Half is carried by free paths of over 0.20 nm, in modes that hold 9.0% of the heat capacity. Half is carried by phonons that are faster than 1.7 km/s, and half by those that live longer than 0.13 ps. These medians follow whichever modes still carry the heat, so more scattering can raise them.", "By frequency, in steps of 200 cm⁻¹ from zero, the shares of the heat are 55, 15, 17, 3, 0 and 9%. By branch, counted from the lowest at each wavevector, the first 6 carry 5, 2, 8, 6, 9 and 6%, and the other 42 together 64%.", "These are the 8 modes with the largest shares of the heat on this mesh of 490 wavevectors, each with its number of equivalent wavevectors, its frequency, speed and lifetime, and their joint share: branch 5 at q = (0, 1/5, 1/7), ×4, 59 cm⁻¹, 5.4 km/s, 0.28 ps, 1.8%; branch 1 at q = (0, 1/5, 0), ×2, 17 cm⁻¹, 2.1 km/s, 2.7 ps, 1.7%; branch 3 at q = (1/7, 1/5, 0), ×4, 39 cm⁻¹, 3.2 km/s, 0.38 ps, 0.9%; branch 1 at q = (0, 0, 1/7), ×2, 16 cm⁻¹, 2.2 km/s, 1.4 ps, 0.8%; branch 1 at q = (0, 1/5, 1/7), ×4, 30 cm⁻¹, 2.4 km/s, 0.62 ps, 0.8%; branch 5 at q = (1/7, 0, 1/7), ×2, 67 cm⁻¹, 4.8 km/s, 0.32 ps, 0.8%; branch 3 at q = (2/7, 0, 0), ×2, 41 cm⁻¹, 2.4 km/s, 1.4 ps, 0.7%; branch 4 at q = (1/7, 0, 0), ×2, 43 cm⁻¹, 5.3 km/s, 0.18 ps, 0.7%. The modes nearest Γ also stand for the longer waves that the mesh misses, so their shares, and those of the lowest frequencies, depend on the mesh. The four-phonon rates are sampled at random, so the lifetime and share of a mode that is scattered mostly that way can be far off.", "It would be 22% higher without four-phonon scattering, the same with one isotope of each element, and the same by relaxation times, which treat every collision as resisting the flow. Tunnelling between modes gives 85% of it, or 0.71 W/(m K), which is left out of the shares of the heat above. In grains of 100 nm, whose walls scatter every phonon, it is 0.83 W/(m K), or 100% as much. That includes 0.71 W/(m K) of tunnelling, which was calculated again with the walls' scattering added to the modes' widths. Of the heat in those grains, tunnelling aside, half is carried below 175 cm⁻¹ and nine tenths below 619, and the lowest three branches carry 15%. With tunnelling, the conductivity within such a grain is 0.77 W/(m K) along a, 0.89 along b and 0.85 along c. Tunnelling isn't calculated again for the mean values without four-phonon scattering and with one isotope of each element, but is held at 0.71 W/(m K).", "By the fitted force constants, the lowest optical mode at Γ is 28 cm⁻¹, moving the atoms mostly along c, with 82% of its kinetic energy on Na and 11% on Zn; and the lowest mode of the waves that double the cell, at the zone-boundary point q = (1, 0, 0) ≡ (0, 1, 0), is 7 cm⁻¹, moving the atoms mostly along c, with 81% of its kinetic energy on Na and 10% on Zn. Under 40 cm⁻¹ the fit can be off by tens of cm⁻¹, and can hide a weak instability. A mode can be low because its atoms are heavy, so these shares needn't show which atom is held most loosely.", "At 600 K its phonons are strongly damped. Heat then also shifts their frequencies, which is left out, and can change the value by a third or more. The widths and the four-phonon share may be too high, and the conductivity too low, since the crystal has stiff bonds, with phonons up to 1191 cm⁻¹, and where such bonds swing, as in a molecular ion, this method can overstate four-phonon scattering.", "Its harmonic spectrum, by frozen waves, leaves it unsettled whether any mode is imaginary. The lowest came out at 14i cm⁻¹ at the zone-boundary point q = (1, 0, 0) ≡ (0, 1, 0)."]}, "run_times": {"this_property": ["Drawing of randomly displaced supercells: 2 s on 4 vCPUs (AMD EPYC).", "r²SCAN single point, 70 runs: from 6 s (80 atoms, 2×2×2 k-mesh) to 17 s (80 atoms, 12 k-points) on 16 vCPUs (AMD EPYC), summing to 12 min.", "r²SCAN single point, 20 runs: from 12 s (48 atoms, 2×2×2 k-mesh) to 20 s (80 atoms, 3 k-points) on 4 vCPUs (AMD EPYC), summing to 5.5 min.", "r²SCAN DFPT permittivity and Born charges with their ground state (16 atoms, 48 k-points, further k-points of its own for the field's response): 9 s on 16 vCPUs (AMD EPYC).", "phono3py and FourPhonon, phonon Boltzmann transport with three-phonon scattering and randomly sampled four-phonon processes, after a fit of force constants to given forces (16 atoms, 490 three-phonon q-points): 6.9 min on 16 vCPUs (AMD EPYC).", "Together these used 5.3 vCPU-hours."]}}